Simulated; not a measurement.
{"formula": "Nb2CrCo3", "space_group": "R-3m", "property": "Bader charges", "method": {"name": "r²SCAN, with Bader's analysis of the density", "program": "our DFT code", "known_error": "In our tests on over 100 crystals, our DFT code's and VASP's mean charges of an element differed by 0.01 e in the median, and by about 0.3 e at most, in perchlorates, where our DFT code's match a calculation with all the electrons."}, "notes": ["Sites are numbered by element in the order of the structure's list, and are given only where an element's atoms differ by 0.05 e or more.", "A range is over the atoms of one site, which the magnetic order or its distortion makes unlike.", "A Bader charge is not an oxidation state: in a salt it's usually smaller, and in an alloy it also counts how the atoms share the space.", "Our own script averages the atoms' charges, and gives any maximum of the density on a bond between two like atoms of a non-metal or metalloid to those atoms.", "Electrons between the atoms, as in an electride, count as an atom's unless the density has a maximum there.", "The remaining notes are on the crystal's structure and ground state.", "r²SCAN puts the magnetic metals Cr, Fe and Co too low in energy beside many of their compounds, so one that has been made can seem unstable, most of all where that element is among its competing phases.", "r²SCAN can give a metal moments that are too large, or that the real one lacks, and can choose the wrong order."], "caution": "The crystal's structure or ground state is in some doubt; see the notes after the results.", "values": {"mean_charges_e": {"Nb": 0.89, "Cr": 0.21, "Co": -0.66}, "charges_of_unlike_sites_e": {"Co": {"from": -0.7, "to": -0.65}}, "mean_basin_volumes_Å3": {"Nb": 14.4, "Cr": 11.3, "Co": 12.9}}, "structure": {"cell": {"a": 4.841, "c": 11.67}, "sites": [["Nb", "6c", 0, 0, 0.3733], ["Cr", "3a", 0, 0, 0], ["Co", "9d", 0.5, 0, 0.5]], "relaxed_in": "r²SCAN", "starting_structure": "a calculated one from the Alexandria database"}, "ground_state": {"method": "r²SCAN", "program": "our DFT code", "energy_above_hull_meV_per_atom": 83, "magnetic_order": "antiferromagnetic", "kind_of_order_is_decided_in_this_method": false}, "notes_on_the_results": {"notes": ["The remaining notes are on the crystal's structure and ground state.", "The magnetic order is undecided, since the lowest states are too close to rank with confidence.", "In its magnetic order, a distortion strains the crystal by up to 1.8% and shifts atoms by up to 0.04 Å, which is averaged out in the structure that is given."]}, "run_times": {"this_property": ["Our DFT code, r²SCAN single point with Bader charges (12 atoms, 500 k-points, spin-polarised): 67 s on 16 vCPUs (AMD EPYC)."]}}